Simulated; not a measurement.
{"material": "amorphous Ho₀.₈Sn₀.₂O₁.₆ on 4H-SiC", "family": "amorphous insulators on GaN and silicon carbide", "design": {"channel": "4H-SiC", "host": "Ho", "guest": "Sn", "share": 0.2, "nitrogen": 0}, "what": "one cell of amorphous Ho₀.₈Sn₀.₂O₁.₆", "formula": "Ho32Sn8O64", "method": "Quenched from the melt with the learned potential PET-MAD, which also gave the vibrations, and relaxed with its cell in r²SCAN (our DFT code). The gap with vibrations is from one snapshot, so its difference from the gap at rest is noisy. A gap is at Γ. It passes over one filled level for every 20 anions, and up to as many empty ones that are spread over fewer than ten atoms. The optical permittivity is from r²SCAN in VASP.", "check_against_measurements": {"summary": "Barriers for holes were compared with 18 photoemission values from three groups, mostly of simple oxides on GaN. A change of insulator within one group's values was 0.63 eV off, against 1.03 eV for predicting no change, but among the metal oxides alone it was hardly better than predicting no change. Barriers for electrons failed the same check (1.6 eV off, no better than no change), and oxynitrides, the interface's own dipole and the other properties are unchecked.", "properties": {"barrier for holes": {"bar": "missed, with an error in a change of 0.63 eV, where 0.5 was allowed and predicting no change gives 1.03", "least_change_taken_as_resolved": "0.65 eV"}}, "failed": {"barrier for electrons": "an error in a change of 1.63 eV, against a bar of 0.50 and 1.60 for predicting no change"}}, "known_limit": "Against 12 measured cases on GaN and SiC, ten of this method's conduction edges were within about 0.8 eV, as often high as low. MgO's was about 3 eV too low, and that of an oxide of Al and Ti 1.5 eV too high. So a change in the barrier for electrons between insulators was no better than predicting none. Where our DFT code holds a lanthanide's 4f shell in the core, it uses pslibrary's PAW files with an added f projector. That projector was set by agreement with VASP, so a repeat in VASP isn't wholly independent.", "caveats": ["The learned potential treated Ho as Y. DFT has Ho with its 4f shell in the core, so the edges leave out any 4f levels.", "By our own rule, a cell is partly crystallised if its cations' strongest Bragg peak is over half a perfect crystal's. Glassy ones have 0.15 to 0.4 of it, and some lie between.", "The hybrid's gaps of these glasses can miss those of real films by about 2 eV either way. Silica's is 9.9 eV against a measured 8.9 (Afanas'ev and Stesmans, 2000), and MgO's barriers on GaN are 2.3 eV for holes and 0.1 for electrons, against a measured 1.2 and 2.8 (Supardan and colleagues, 2019)."], "quench_ps": 14.4, "partly_crystallised": false, "density_g_cm3": 8.386, "optical_permittivity_zz": 3.997, "gap_ev": {"r2scan": 3.055, "hse06": 4.036, "dielectric_dependent_pbe0": 4.776, "dielectric_dependent_pbe0_with_vibrations": 4.377}, "cations": {"Ho": {"anions_around": 6.562, "median_bond_angstrom": 2.289}, "Sn": {"anions_around": 5.625, "median_bond_angstrom": 2.058}}, "largest_force_left_ev_angstrom": 0.043, "structure_from_learned_potential": {"lattice_angstrom": [[11.441, 0.0, 0.0], [0.0, 11.441, 0.0], [0.0, 0.0, 11.441]], "sites_fractional": [["Ho", 0.2124, 0.5749, 0.5194], ["Ho", 0.9177, 0.4732, 0.2749], ["O", 0.7053, 0.0673, 0.104], ["Sn", 0.9512, 0.5747, 0.0045], ["O", 0.0263, 0.8739, 0.3222], ["O", 0.6596, 0.8207, 0.0092], ["O", 0.5122, 0.267, 0.2615], ["Ho", 0.6186, 0.9211, 0.192], ["O", 0.3645, 0.9496, 0.4726], ["Sn", 0.8331, 0.1729, 0.1685], ["Ho", 0.9479, 0.9965, 0.451], ["O", 0.3241, 0.5929, 0.3642], ["Sn", 0.9483, 0.8443, 0.1748], ["Ho", 0.7509, 0.0393, 0.6685], ["Ho", 0.8763, 0.3334, 0.874], ["Ho", 0.1357, 0.4922, 0.7906], ["O", 0.8219, 0.8953, 0.5519], ["O", 0.8255, 0.0984, 0.332], ["O", 0.4575, 0.0212, 0.2334], ["O", 0.068, 0.6075, 0.6466], ["O", 0.9919, 0.1817, 0.8931], ["Ho", 0.3248, 0.9236, 0.1237], ["Ho", 0.9383, 0.4979, 0.5564], ["O", 0.2167, 0.1598, 0.7044], ["Ho", 0.0262, 0.1568, 0.7096], ["O", 0.9951, 0.3649, 0.7054], ["O", 0.4429, 0.6252, 0.8679], ["Ho", 0.4304, 0.766, 0.3946], ["Sn", 0.8037, 0.2426, 0.4426], ["O", 0.0322, 0.4219, 0.9504], ["O", 0.4581, 0.0434, 0.993], ["O", 0.576, 0.6517, 0.4974], ["O", 0.2809, 0.4307, 0.9006], ["O", 0.9975, 0.2414, 0.1793], ["Ho", 0.7359, 0.6392, 0.7637], ["O", 0.2181, 0.0663, 0.2023], ["Ho", 0.7366, 0.7619, 0.4489], ["Ho", 0.1785, 0.6551, 0.2471], ["O", 0.3037, 0.4874, 0.6711], ["O", 0.9113, 0.9959, 0.7572], ["O", 0.3379, 0.725, 0.5721], ["O", 0.1431, 0.832, 0.7689], ["Ho", 0.2027, 0.9708, 0.3716], ["Ho", 0.2716, 0.8931, 0.6374], ["O", 0.0537, 0.572, 0.3928], ["O", 0.8834, 0.7358, 0.052], ["O", 0.1144, 0.8017, 0.1063], ["Ho", 0.822, 0.9115, 0.9253], ["O", 0.6678, 0.9945, 0.8367], ["O", 0.8594, 0.7695, 0.817], ["O", 0.4649, 0.2614, 0.7476], ["O", 0.5637, 0.5005, 0.2862], ["O", 0.2467, 0.2168, 0.0046], ["Ho", 0.5188, 0.8651, 0.8658], ["O", 0.7672, 0.2716, 0.0312], ["Ho", 0.0903, 0.1147, 0.0464], ["Ho", 0.4637, 0.6181, 0.6711], ["O", 0.7835, 0.8093, 0.2511], ["O", 0.83, 0.6513, 0.6015], ["O", 0.2653, 0.3275, 0.2238], ["Ho", 0.6991, 0.6675, 0.1234], ["O", 0.7679, 0.3151, 0.2786], ["O", 0.5104, 0.2915, 0.0139], ["Ho", 0.9756, 0.7959, 0.6704], ["O", 0.5934, 0.8839, 0.386], ["O", 0.5655, 0.5365, 0.0438], ["O", 0.8344, 0.526, 0.8812], ["O", 0.8821, 0.147, 0.5693], ["O", 0.0958, 0.1147, 0.4384], ["Ho", 0.6255, 0.1519, 0.9437], ["Ho", 0.3926, 0.3974, 0.3491], ["Ho", 0.6296, 0.3785, 0.148], ["Sn", 0.612, 0.3154, 0.6535], ["O", 0.2942, 0.5679, 0.1163], ["O", 0.0929, 0.6428, 0.9144], ["O", 0.3407, 0.7929, 0.981], ["O", 0.5091, 0.4032, 0.5235], ["O", 0.9298, 0.9943, 0.0852], ["O", 0.6, 0.4761, 0.736], ["O", 0.5019, 0.7538, 0.1718], ["O", 0.2014, 0.9789, 0.9608], ["O", 0.3622, 0.2079, 0.4466], ["Ho", 0.3167, 0.2947, 0.6085], ["Ho", 0.4949, 0.085, 0.4121], ["Ho", 0.4642, 0.4251, 0.8808], ["Sn", 0.1662, 0.8029, 0.9346], ["O", 0.7887, 0.5738, 0.3787], ["O", 0.6451, 0.1736, 0.5298], ["O", 0.0518, 0.5391, 0.1508], ["O", 0.7194, 0.2349, 0.7725], ["O", 0.2187, 0.3875, 0.4694], ["O", 0.5882, 0.7563, 0.7283], ["Ho", 0.1247, 0.2681, 0.3493], ["Ho", 0.3247, 0.1097, 0.8582], ["O", 0.9521, 0.3444, 0.4216], ["O", 0.0972, 0.9031, 0.5459], ["Ho", 0.387, 0.1877, 0.1433], ["Sn", 0.6403, 0.4994, 0.4395], ["Ho", 0.1921, 0.4069, 0.0608], ["Sn", 0.4266, 0.6478, 0.0445], ["O", 0.2818, 0.8186, 0.2798], ["O", 0.8117, 0.5158, 0.1208], ["O", 0.7461, 0.39, 0.5414], ["O", 0.3938, 0.9605, 0.7619]]}, "structure_after_r2scan": {"lattice_angstrom": [[11.168, -0.214, 0.147], [-0.214, 11.161, 0.091], [0.147, 0.091, 11.527]], "sites_fractional": [["Ho", 0.2155, 0.576, 0.529], ["Ho", 0.9149, 0.468, 0.2798], ["O", 0.6915, 0.0779, 0.1214], ["Sn", 0.9435, 0.5701, 0.0075], ["O", 0.0188, 0.8372, 0.3221], ["O", 0.671, 0.8319, 0.0078], ["O", 0.5029, 0.2772, 0.2608], ["Ho", 0.6123, 0.9167, 0.1951], ["O", 0.383, 0.9609, 0.482], ["Sn", 0.8372, 0.1703, 0.1748], ["Ho", 0.9553, 0.9771, 0.4403], ["O", 0.3199, 0.6164, 0.3748], ["Sn", 0.9437, 0.8403, 0.1726], ["Ho", 0.7362, 0.9954, 0.657], ["Ho", 0.8774, 0.3254, 0.8699], ["Ho", 0.1375, 0.4931, 0.7931], ["O", 0.8296, 0.8715, 0.5458], ["O", 0.8272, 0.0875, 0.3342], ["O", 0.4501, 0.0235, 0.2392], ["O", 0.0681, 0.6026, 0.6551], ["O", 0.9805, 0.1607, 0.8889], ["Ho", 0.3207, 0.9176, 0.1201], ["Ho", 0.9338, 0.4929, 0.5597], ["O", 0.2201, 0.1401, 0.6924], ["Ho", 0.022, 0.141, 0.7049], ["O", 0.0017, 0.3558, 0.7075], ["O", 0.4972, 0.6527, 0.8648], ["Ho", 0.4253, 0.7842, 0.4083], ["Sn", 0.8069, 0.2272, 0.4495], ["O", 0.033, 0.4167, 0.9526], ["O", 0.4541, 0.0422, 0.9961], ["O", 0.5692, 0.6344, 0.4995], ["O", 0.3071, 0.501, 0.932], ["O", 0.0038, 0.2527, 0.1808], ["Ho", 0.7284, 0.6392, 0.7734], ["O", 0.2183, 0.071, 0.1879], ["Ho", 0.7342, 0.747, 0.4434], ["Ho", 0.1648, 0.675, 0.2654], ["O", 0.3037, 0.4795, 0.6784], ["O", 0.9093, 0.9779, 0.7414], ["O", 0.3369, 0.7333, 0.5851], ["O", 0.1375, 0.8391, 0.7671], ["Ho", 0.2315, 0.0047, 0.3751], ["Ho", 0.2737, 0.9113, 0.6402], ["O", 0.0557, 0.568, 0.4039], ["O", 0.8855, 0.738, 0.0446], ["O", 0.1192, 0.8082, 0.1062], ["Ho", 0.8362, 0.9178, 0.9184], ["O", 0.6784, 0.9983, 0.8393], ["O", 0.8614, 0.7636, 0.8211], ["O", 0.4516, 0.2594, 0.7486], ["O", 0.5759, 0.5133, 0.281], ["O", 0.2515, 0.2415, 0.9873], ["Ho", 0.5263, 0.8619, 0.8683], ["O", 0.7786, 0.2723, 0.037], ["Ho", 0.0939, 0.1269, 0.042], ["Ho", 0.4723, 0.6372, 0.6719], ["O", 0.7739, 0.7948, 0.2454], ["O", 0.826, 0.639, 0.6139], ["O", 0.2631, 0.3312, 0.2138], ["Ho", 0.6857, 0.6694, 0.1143], ["O", 0.7632, 0.3087, 0.2891], ["O", 0.5176, 0.2902, 0.0103], ["Ho", 0.9742, 0.7899, 0.6681], ["O", 0.6008, 0.8738, 0.3828], ["O", 0.5526, 0.5265, 0.0449], ["O", 0.8242, 0.5172, 0.8876], ["O", 0.8768, 0.1252, 0.5711], ["O", 0.0857, 0.1156, 0.4259], ["Ho", 0.631, 0.1467, 0.9526], ["Ho", 0.3814, 0.4439, 0.3125], ["Ho", 0.6372, 0.3773, 0.1452], ["Sn", 0.61, 0.3045, 0.6577], ["O", 0.2999, 0.5665, 0.1567], ["O", 0.0902, 0.6407, 0.9152], ["O", 0.3315, 0.7853, 0.9699], ["O", 0.5055, 0.3651, 0.5114], ["O", 0.9269, 0.0019, 0.0953], ["O", 0.5901, 0.4765, 0.7239], ["O", 0.4903, 0.7599, 0.1469], ["O", 0.1972, 0.9873, 0.9565], ["O", 0.3248, 0.1825, 0.4267], ["Ho", 0.3209, 0.2901, 0.5909], ["Ho", 0.498, 0.118, 0.3981], ["Ho", 0.4734, 0.423, 0.8793], ["Sn", 0.1583, 0.8081, 0.9309], ["O", 0.7965, 0.5605, 0.3955], ["O", 0.6406, 0.155, 0.5415], ["O", 0.0481, 0.548, 0.1545], ["O", 0.7089, 0.2504, 0.7889], ["O", 0.2378, 0.3968, 0.4581], ["O", 0.6086, 0.7899, 0.7042], ["Ho", 0.1284, 0.2759, 0.3491], ["Ho", 0.3305, 0.1121, 0.8519], ["O", 0.9546, 0.3398, 0.426], ["O", 0.1058, 0.905, 0.5387], ["Ho", 0.384, 0.1918, 0.1375], ["Sn", 0.6361, 0.4812, 0.4385], ["Ho", 0.188, 0.4232, 0.0684], ["Sn", 0.4097, 0.6361, 0.031], ["O", 0.2803, 0.8358, 0.2916], ["O", 0.8038, 0.5164, 0.13], ["O", 0.7449, 0.3768, 0.545], ["O", 0.4013, 0.9597, 0.7681]]}, "run_times": ["r²SCAN and HSE06 on the channel's crystal in our DFT code (8 atoms): 8 s on 16 vCPUs (Intel Xeon).", "melt, quench and vibrations of the glass with PET-MAD, 6 runs (104 atoms): 1,401 to 1,928 s each on 4 vCPUs (AMD EPYC).", "r²SCAN relaxation of the glass in our DFT code, 6 runs (104 atoms): 164 to 677 s each on 16 vCPUs (AMD EPYC, Intel Xeon).", "levels of the glass in our DFT code, once with HSE06 and twice with dielectric-dependent PBE0, 6 runs (104 atoms): 376 to 603 s each on 16 vCPUs (Intel Xeon).", "melt and quench of the insulator on the channel with PET-MAD, 10 runs (271 atoms): 917 to 2,056 s each on 16 vCPUs (AMD EPYC).", "r²SCAN relaxation of the stack in our DFT code, 10 runs (367 atoms): 261 to 709 s each on 16 vCPUs (AMD EPYC, Intel Xeon)."]}